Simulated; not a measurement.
{"formula": "Na3GaS3", "space_group": "P2_1/c", "property": "Bader charges", "method": {"name": "r²SCAN, with Bader's analysis of the density", "program": "our DFT code", "known_error": "In our tests on over 100 crystals, our DFT code's and VASP's mean charges of an element differed by 0.01 e in the median, and by about 0.3 e at most, in perchlorates, where our DFT code's match a calculation with all the electrons."}, "notes": ["Sites are numbered by element in the order of the structure's list, and are given only where an element's atoms differ by 0.05 e or more.", "A Bader charge is not an oxidation state: in a salt it's usually smaller, and in an alloy it also counts how the atoms share the space.", "Our own script averages the atoms' charges, and gives any maximum of the density on a bond between two like atoms of a non-metal or metalloid to those atoms.", "The remaining notes are on the crystal's structure and ground state.", "The gap in r²SCAN is typically 20 to 30% too narrow, by our tests."], "structure": {"cell": {"a": 13.625, "b": 12.087, "c": 7.646, "beta": 98.52}, "sites": [["Na", "4e", 0.0156, 0.2535, -0.0004], ["Na", "4e", 0.1932, 0.5182, 0.5813], ["Na", "4e", 0.2395, 0.6933, 0.0427], ["Na", "4e", 0.2454, 0.17, 0.4956], ["Na", "4e", 0.3682, 0.0886, 0.8916], ["Na", "4e", 0.475, 0.7306, 0.9241], ["Ga", "4e", 0.0735, 0.5066, 0.1806], ["Ga", "4e", 0.4345, 0.0224, 0.3149], ["S", "4e", 0.099, 0.5046, 0.8829], ["S", "4e", 0.1206, 0.6694, 0.3037], ["S", "4e", 0.1497, 0.142, 0.8113], ["S", "4e", 0.3715, 0.1876, 0.2358], ["S", "4e", 0.3872, 0.6099, 0.6148], ["S", "4e", 0.3938, 0.5314, 0.0884]], "relaxed_in": "r²SCAN", "starting_structure": "a measured one from the Crystallography Open Database"}, "values": {"mean_charges_e": {"Na": 0.86, "Ga": 1.28, "S": -1.29}, "charges_of_unlike_sites_e": {"S1": -1.21, "S2": -1.32, "S3": -1.33, "S4": -1.33, "S5": -1.33, "S6": -1.2}, "mean_basin_volumes_Å3": {"Na": 10.0, "Ga": 12.5, "S": 37.6}}, "ground_state": {"method": "r²SCAN", "program": "our DFT code", "energy_above_hull_meV_per_atom": 0, "magnetic_order": "none"}, "run_times": {"this_property": ["Our DFT code, r²SCAN single point with Bader charges (56 atoms, 45 k-points): 40 s on 16 vCPUs (Intel Xeon)."]}}